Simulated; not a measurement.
{"formula": "Nb3AuSn", "space_group": "P2_1/m", "property": "electric field gradients and quadrupole couplings", "method": {"name": "r²SCAN", "program": "dft", "known_error": "These runs use's own PAW data, which differ from the ground state's."}, "notes": ["The gradients are for atoms at rest. Vzz is the tensor's principal value of largest size. A coupling is the size of eQVzz/h, for the isotope's tabulated quadrupole moment Q (Stone, IAEA, INDC(NDS)-0833, 2021). A site's number counts its element's sites in the structure's order.", "Spin–orbit coupling is left out, which can move the gradients at and beside Au and Sn. In our tests it moved some heavy elements' by next to nothing, and Bi's in Bi₂Se₃ by over half."], "caution": "Some of these results are doubtful; see the notes after them.", "structure": {"cell": {"a": 6.999, "b": 3.64, "c": 7.272, "beta": 92.92}, "sites": [["Nb", "2e", 0.03, 0.25, 0.1526], ["Nb", "2e", 0.2542, 0.25, 0.745], ["Nb", "2e", 0.4591, 0.25, 0.3492], ["Au", "2e", 0.8533, 0.25, 0.5469], ["Sn", "2e", 0.667, 0.25, 0.9412]], "relaxed_in": "r²SCAN", "starting_structure": "a calculated one from the Alexandria database"}, "values": {"sites": {"Nb1": {"Vzz_1e21_V_per_m2": 3.59, "asymmetry": 0.17, "isotope": "93Nb", "quadrupole_coupling_size_MHz": 27.8, "highest_NQR_line_MHz": 4.62}, "Nb2": {"Vzz_1e21_V_per_m2": 7.25, "asymmetry": 0.51, "isotope": "93Nb", "quadrupole_coupling_size_MHz": 56.1, "highest_NQR_line_MHz": 9.15}, "Nb3": {"Vzz_1e21_V_per_m2": -3.8, "asymmetry": 0.35, "isotope": "93Nb", "quadrupole_coupling_size_MHz": 29.4, "highest_NQR_line_MHz": 4.85}, "Au": {"Vzz_1e21_V_per_m2": -13.9, "asymmetry": 0.17, "Vzz_axis": "at 74° to its shortest bond (to Au)", "isotope": "197Au", "quadrupole_coupling_size_MHz": 184, "highest_NQR_line_MHz": 92.5}, "Sn": {"Vzz_1e21_V_per_m2": -13.8, "asymmetry": 0.96}}}, "ground_state": {"method": "r²SCAN", "program": "dft", "energy_above_hull_meV_per_atom": 95, "magnetic_order": "none"}, "notes_on_the_results": {"notes": ["By Löwdin's projections in the DFT code, Au's d orbitals hold 9.51 electrons, and dxy + dx²−y² − (dxz + dyz)/2 − dz² is +0.03, with z along the axis of Vzz. These counts move charge from anions to cations, so they compare only between sites with like neighbours, and to about 0.03 electron. A positive imbalance makes Vzz more positive, but uneven p orbitals, which aren't counted, often outweigh it.", "The gradient at Au is less sure than the known error says. Those of linear gold(I) were 11 to 38% too small, and those of square-planar gold(III) up to 1.9 mm/s off, most of all where the measured one is near zero.", "At Nb1, Nb2, Nb3 and Sn, a coarser mesh of k-points may change the gradient by up to a quarter, or by 0.04 × 10²¹ V/m² where it is small.", "Where the asymmetry is near 1, Vzz's sign and axis say little."]}, "run_times": {"this_property": ["r²SCAN single point with electric field gradients (10 atoms, 2,112 k-points): 3.4 min on 16 vCPUs (Intel Xeon).", "r²SCAN single point with electric field gradients on a coarser k-mesh as a check (10 atoms, 1,080 k-points): 3.6 min on 4 vCPUs (Intel Xeon).", "r²SCAN single point (10 atoms, 500 k-points): 14 s on 16 vCPUs (AMD EPYC).", "Together these used 72 vCPU-minutes."]}}